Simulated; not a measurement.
{"property": "hyperfine couplings of a paramagnetic defect, as ESR and ENDOR would see them", "host": "zinc-blende InP", "formula": "InP", "defect": "Pd on a site of In", "symbol": "Pd_In", "charge": -2, "spin_S": "1/2", "method": "HSE06 in the plane-wave PAW program VASP 6.6.1 (a patched build), in a supercell at a fixed spin. The starting structure and the spin came from an earlier search over sites, shapes and spins, in r²SCAN and HSE06 in our DFT code.", "no_result": "Its calculation didn't finish. So it has no couplings here, which says nothing of the real defect's.", "run_times": ["an HSE06 relaxation and hyperfine couplings in VASP, with no result as it passed its time limit: 60,004 s on 32 vCPUs (AMD EPYC)."]}